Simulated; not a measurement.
{"formula": "CH3NdO7S", "space_group": "P4_1", "property": "electric field gradients and quadrupole couplings", "method": {"name": "r²SCAN+rVV10", "program": "our DFT code", "known_error": "In our tests on 74 crystals, 83 quadrupole couplings of various elements lay typically 10% from the measured ones, and within 25% four times in five, though small ones can be far off."}, "notes": ["The gradients are for atoms at rest. Vzz is the tensor's principal value of largest size. A coupling is the size of eQVzz/h, for the isotope's tabulated quadrupole moment Q (Stone, IAEA, INDC(NDS)-0833, 2021). A site's number counts its element's sites in the structure's order.", "Our tests had no ²H. Where water or a CH₃, NH₃ or NH₄ group turns, a measured coupling is an average, and can be far smaller.", "Any hyperfine field from the 4f moments of Nd is left out.", "The remaining notes are on the crystal's structure and ground state.", "Nd is calculated as trivalent, with its 4f electrons held in the core, so their moment and levels are left out. Its PAW file is pslibrary's, regenerated with an added f projector that was set by agreement with VASP.", "The gap in r²SCAN+rVV10 is usually too narrow, but the 4f levels that are left out, above all Pr's and Tb's, can really lie inside a wide gap, and make the real one narrower still."], "values": {"sites": {"Nd": {"Vzz_1e21_V_per_m2": null}, "H1": {"Vzz_1e21_V_per_m2": 2.57, "asymmetry": 0.04, "isotope": "2H", "quadrupole_coupling_size_MHz": 0.178, "highest_NQR_line_MHz": 0.135}, "H2": {"Vzz_1e21_V_per_m2": 3.87, "asymmetry": 0.1, "isotope": "2H", "quadrupole_coupling_size_MHz": 0.268, "highest_NQR_line_MHz": 0.207}, "H3": {"Vzz_1e21_V_per_m2": 3.44, "asymmetry": 0.13, "isotope": "2H", "quadrupole_coupling_size_MHz": 0.238, "highest_NQR_line_MHz": 0.186}, "C": {"Vzz_1e21_V_per_m2": 4.49, "asymmetry": 0.56}, "S": {"Vzz_1e21_V_per_m2": 0.85, "asymmetry": 0.68, "isotope": "33S", "quadrupole_coupling_size_MHz": 1.43, "highest_NQR_line_MHz": 0.766}, "O1": {"Vzz_1e21_V_per_m2": -10.3, "asymmetry": 0.76, "Vzz_axis": "at 89° to its shortest bond (to C)", "isotope": "17O", "quadrupole_coupling_size_MHz": 6.35, "highest_NQR_line_MHz": 1.75}, "O2": {"Vzz_1e21_V_per_m2": 13.3, "asymmetry": 0.09, "Vzz_axis": "towards a neighbouring S", "isotope": "17O", "quadrupole_coupling_size_MHz": 8.22, "highest_NQR_line_MHz": 2.46}, "O3": {"Vzz_1e21_V_per_m2": 13.7, "asymmetry": 0.07, "Vzz_axis": "towards a neighbouring S", "isotope": "17O", "quadrupole_coupling_size_MHz": 8.45, "highest_NQR_line_MHz": 2.53}, "O4": {"Vzz_1e21_V_per_m2": -10.6, "asymmetry": 0.63, "Vzz_axis": "at 89° to its shortest bond (to C)", "isotope": "17O", "quadrupole_coupling_size_MHz": 6.55, "highest_NQR_line_MHz": 1.84}, "O5": {"Vzz_1e21_V_per_m2": 13.4, "asymmetry": 0.15, "Vzz_axis": "towards a neighbouring S", "isotope": "17O", "quadrupole_coupling_size_MHz": 8.32, "highest_NQR_line_MHz": 2.49}, "O6": {"Vzz_1e21_V_per_m2": -13.4, "asymmetry": 0.77, "Vzz_axis": "at 87° to the line to its nearest atom, an H", "isotope": "17O", "quadrupole_coupling_size_MHz": 8.3, "highest_NQR_line_MHz": 2.28}, "O7": {"Vzz_1e21_V_per_m2": 13.6, "asymmetry": 0.25, "Vzz_axis": "towards a neighbouring S", "isotope": "17O", "quadrupole_coupling_size_MHz": 8.43, "highest_NQR_line_MHz": 2.5}}}, "structure": {"cell": {"a": 6.878, "c": 11.582}, "sites": [["Nd", "4a", 0.1104, 0.3564, 0], ["H", "4a", 0.008, 0.8398, 0.0435], ["H", "4a", 0.1701, 0.5954, 0.226], ["H", "4a", 0.3731, 0.5363, 0.1799], ["C", "4a", 0.0953, 0.8473, 0.9644], ["S", "4a", 0.2541, 0.3851, 0.6895], ["O", "4a", 0.0124, 0.8536, 0.6765], ["O", "4a", 0.1321, 0.3332, 0.7895], ["O", "4a", 0.1337, 0.4644, 0.5964], ["O", "4a", 0.1401, 0.6936, 0.9124], ["O", "4a", 0.2088, 0.6479, 0.3966], ["O", "4a", 0.2393, 0.5627, 0.1554], ["O", "4a", 0.3989, 0.5355, 0.7238]], "relaxed_in": "r²SCAN+rVV10", "starting_structure": "a measured one from the Crystallography Open Database"}, "ground_state": {"method": "r²SCAN+rVV10", "program": "our DFT code", "energy_above_hull_meV_per_atom": 34, "magnetic_order_without_4f_moments": "none"}, "notes_on_the_results": {"notes": ["In 10²¹ V/m², Vzz comes out as −9.86 (asymmetry 0.76) at Nd. That isn't given as a value, since the 4f electrons are frozen as a round shell, which leaves out their own gradient.", "By Löwdin's projections, O3's p orbital along the axis of Vzz holds 1.45 electrons, and the two across it 1.79 each on average; O5's p orbital along the axis of Vzz holds 1.44 electrons, and the two across it 1.78 each on average; O7's p orbital along the axis of Vzz holds 1.44 electrons, and the two across it 1.78 each on average. These counts move charge from anions to cations, so they compare only between sites with like neighbours, and to about 0.03 electron. In our tests such counts followed large changes of a gradient, but not always those of about 10%."]}, "run_times": {"this_property": ["Our DFT code, r²SCAN+rVV10 single point with electric field gradients (52 atoms, 72 k-points): 31 s on 16 vCPUs (AMD EPYC).", "Our DFT code, r²SCAN+rVV10 single point (52 atoms, 72 k-points): 43 s on 16 vCPUs (AMD EPYC).", "Together these used 20 vCPU-minutes."]}}